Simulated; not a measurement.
{"material": "amorphous Ti₇₃Ta₁₄Zn₁₃ oxide", "family": "optical oxide films and glasses", "design": {"base": "Ti", "second": "Ta", "second_percent": 14, "third": "Zn", "third_percent": 13, "fourth": null, "fourth_percent": 0}, "nominal_atomic_percent": {"O": 65.99, "Ta": 4.76, "Ti": 24.83, "Zn": 4.42}, "method": "One cell of this glass, which learned potentials quenched from the melt and DFT then relaxed. One cell's values scatter about the glass's. Springs kept the hot anions from pairing. So fast a quench leaves more disorder than a real glass has, and the composition may really crystallise or unmix. VASP then calculated the cells in r²SCAN+rVV10 at one k-point, without spin. A learned potential proposes how the ions follow a strain or a field, and directions in which it slides are pinned. That can leave one cell's modulus a fifth too high. The moduli are Voigt's averages, an upper bound. Neighbours are counted within 1.32 times the cation's usual distance to its three nearest anions, and their means are over the cations. The mean bond length averages each kind of bond's median. The formation energy is from the elements' crystals and molecules, with no correction. The electrons' responses are plain r²SCAN's. The spectrum is of independent electrons on a finer mesh, with the empty bands raised by HSE06's shift. Tauc's line is fitted where α is 30,000 to 200,000 per cm, and no gap is given where it ends well below the cells' lowest transitions. The index is at 633 nm, from ε∞ in a finite field, with that spectrum's dispersion.", "check_against_measurements": {"summary": "Against measurements on dense films and bulk glasses of oxides and oxynitrides, this method's mean error, and its root-mean-square error in a change, were: density 1% low and 5% (45 cases); Young's modulus 18% low and 21% (29 cases); index 1% high and 3% (34 cases); dielectric constant κ 3% low and 37% (76 cases); Tauc gap 13% low and 23% (31 cases, and 1 with no value). Over amorphous materials of all sorts, they were 1% high and 2% for 50 bond lengths, and 1% high and 13% for 53 coordination numbers. No formation energy or thermal conductivity was compared.", "properties": {"density": {"bar": "met", "least_change_taken_as_resolved": "12%"}, "Young's modulus": {"bar": "missed, with an error in a change of 21% (23% among films), against a bar of 11% and 64% for predicting no change", "least_change_taken_as_resolved": "26%"}, "refractive index": {"bar": "missed, with an error in a change of 4.1% among films, against a bar of 3.5% and 19% for predicting no change", "least_change_taken_as_resolved": "7%"}, "dielectric constant κ": {"bar": "missed, with an error in a change of 37% (45% among films), against a bar of 15% and 90% for predicting no change", "least_change_taken_as_resolved": "57%"}, "Tauc gap": {"bar": "missed, with an error in a change of 23%, against a bar of 9% and 39% for predicting no change", "least_change_taken_as_resolved": "26%"}, "mean bond length": {"bar": "missed, with an error in a change of 2.7% among films, against a bar of 2% and 22% for predicting no change", "least_change_taken_as_resolved": "4%"}, "mean coordination number": {"bar": "missed, with an error in a change of 13% (15% among films), against a bar of 10% and 69% for predicting no change", "least_change_taken_as_resolved": "17%"}}}, "atoms_in_the_cell": {"O": 67, "Ta": 6, "Ti": 24, "Zn": 4}, "density_g_per_cm3": 5.002, "youngs_modulus_gpa": 108.141, "mean_coordination": 5.5, "mean_bond_length_angstrom": 1.951, "formation_energy_ev_per_atom": -3.093, "bulk_modulus_gpa": 100.601, "shear_modulus_gpa": 40.936, "failures": [], "structure_from_the_learned_potential": {"cubic_cell_side_angstrom": 10.596, "positions_angstrom": {"O": [[9.401, 7.283, 7.495], [10.462, 7.914, 10.042], [3.112, 6.365, 0.7], [7.368, 5.643, 5.295], [9.19, 4.544, 7.014], [4.132, 0.271, 0.065], [7.099, 6.163, 8.732], [8.524, 8.808, 5.162], [9.718, 2.652, 0.357], [0.038, 9.546, 7.288], [2.038, 2.376, 1.235], [5.923, 9.769, 2.233], [0.635, 5.898, 6.301], [7.138, 3.915, 10.125], [4.57, 0.705, 3.547], [5.49, 8.431, 0.1], [8.373, 9.187, 1.977], [4.831, 3.893, 5.77], [4.526, 3.859, 10.524], [0.494, 3.016, 6.84], [2.506, 8.041, 7.142], [3.711, 1.958, 6.823], [7.821, 10.155, 7.464], [5.514, 0.636, 6.016], [2.448, 8.532, 9.955], [5.656, 1.676, 8.765], [2.435, 6.686, 3.293], [4.522, 6.512, 5.985], [2.992, 2.495, 4.383], [4.716, 9.264, 8.001], [8.945, 10.268, 9.909], [0.319, 1.859, 3.153], [0.421, 0.081, 0.904], [7.319, 7.385, 3.213], [0.571, 5.906, 1.093], [0.678, 0.909, 8.834], [6.08, 1.864, 1.003], [8.985, 1.894, 8.155], [9.674, 0.918, 5.757], [8.186, 1.481, 2.216], [0.693, 8.325, 5.224], [10.103, 10.157, 3.693], [2.548, 4.212, 7.45], [4.362, 6.176, 8.777], [6.041, 8.418, 5.619], [1.914, 0.046, 4.092], [2.827, 9.401, 2.019], [8.093, 7.695, 0.169], [7.253, 2.788, 6.489], [5.363, 5.351, 3.571], [0.24, 8.328, 2.214], [9.714, 6.609, 3.814], [1.344, 6.273, 8.662], [3.394, 4.256, 2.629], [4.816, 7.68, 3.077], [8.964, 3.039, 4.557], [1.897, 0.641, 6.42], [5.896, 6.176, 0.99], [8.239, 4.263, 1.914], [2.874, 1.985, 9.341], [3.767, 9.421, 5.088], [6.154, 2.798, 3.536], [7.467, 0.469, 4.253], [0.92, 3.524, 9.297], [9.65, 5.291, 9.406], [5.525, 4.158, 8.012], [0.764, 4.536, 3.352]], "Ta": [[7.08, 9.998, 5.81], [5.657, 5.25, 9.941], [0.519, 10.209, 5.498], [1.783, 3.043, 2.996], [4.147, 9.258, 9.792], [0.815, 1.979, 10.371]], "Ti": [[0.724, 7.606, 6.986], [9.107, 8.374, 3.523], [4.652, 3.647, 4.011], [4.094, 5.125, 7.254], [1.564, 6.938, 10.289], [9.189, 1.422, 3.757], [8.782, 6.831, 9.135], [1.113, 10.002, 2.453], [5.62, 2.354, 7.055], [7.824, 2.879, 0.815], [4.631, 2.029, 10.171], [6.321, 0.984, 2.668], [9.463, 0.17, 8.256], [0.736, 6.359, 2.873], [3.536, 0.786, 5.316], [6.09, 6.786, 4.498], [3.877, 6.112, 2.278], [9.604, 9.118, 0.517], [9.209, 2.711, 6.531], [6.743, 8.02, 1.447], [2.083, 2.262, 7.696], [4.138, 8.287, 6.519], [0.403, 4.712, 7.862], [4.211, 9.462, 3.13]], "Zn": [[9.302, 6.13, 5.687], [9.734, 4.72, 0.661], [7.222, 4.875, 7.186], [7.627, 4.237, 3.775]]}}, "structure_relaxed_by_dft": {"cubic_cell_side_angstrom": 10.581, "positions_angstrom": {"O": [[9.382, 7.246, 7.476], [10.436, 7.892, 9.999], [3.129, 6.346, 0.659], [7.351, 5.64, 5.295], [9.179, 4.526, 7.01], [4.141, 0.266, 0.118], [7.073, 6.156, 8.73], [8.537, 8.83, 5.167], [9.74, 2.657, 0.359], [0.022, 9.517, 7.266], [2.08, 2.375, 1.24], [5.908, 9.757, 2.226], [0.652, 5.889, 6.282], [7.112, 3.934, 10.119], [4.552, 0.692, 3.535], [5.479, 8.401, 0.094], [8.349, 9.19, 1.979], [4.819, 3.884, 5.778], [4.494, 3.86, 10.511], [0.484, 2.995, 6.825], [2.502, 8.045, 7.134], [3.692, 1.928, 6.843], [7.809, 10.125, 7.47], [5.504, 0.653, 5.996], [2.43, 8.548, 9.939], [5.624, 1.672, 8.761], [2.467, 6.694, 3.257], [4.524, 6.514, 5.966], [2.993, 2.492, 4.388], [4.713, 9.293, 7.99], [8.935, 10.271, 9.926], [0.322, 1.863, 3.132], [0.449, 0.098, 0.871], [7.324, 7.384, 3.23], [0.582, 5.908, 1.091], [0.685, 0.901, 8.797], [6.082, 1.871, 0.991], [8.955, 1.877, 8.148], [9.651, 0.917, 5.733], [8.168, 1.483, 2.191], [0.709, 8.302, 5.196], [10.095, 10.144, 3.668], [2.533, 4.191, 7.451], [4.352, 6.199, 8.746], [6.032, 8.428, 5.602], [1.919, 0.048, 4.068], [2.828, 9.369, 2.001], [8.09, 7.677, 0.187], [7.232, 2.79, 6.496], [5.372, 5.344, 3.574], [0.236, 8.331, 2.174], [9.711, 6.607, 3.808], [1.364, 6.258, 8.647], [3.398, 4.264, 2.631], [4.845, 7.668, 3.048], [8.936, 3.035, 4.542], [1.88, 0.628, 6.403], [5.862, 6.157, 1.028], [8.229, 4.243, 1.902], [2.847, 1.943, 9.357], [3.757, 9.406, 5.093], [6.129, 2.79, 3.532], [7.452, 0.477, 4.236], [0.922, 3.497, 9.272], [9.642, 5.278, 9.384], [5.483, 4.157, 8.023], [0.778, 4.547, 3.35]], "Ta": [[7.075, 9.999, 5.807], [5.627, 5.259, 9.936], [0.508, 10.186, 5.48], [1.796, 3.046, 2.995], [4.142, 9.258, 9.784], [0.846, 1.931, 10.375]], "Ti": [[0.724, 7.585, 6.966], [9.088, 8.361, 3.522], [4.646, 3.658, 4.016], [4.069, 5.125, 7.245], [1.574, 6.941, 10.27], [9.179, 1.422, 3.732], [8.761, 6.818, 9.12], [1.127, 10.004, 2.428], [5.583, 2.348, 7.055], [7.827, 2.866, 0.787], [4.609, 2.025, 10.176], [6.307, 0.987, 2.657], [9.448, 0.16, 8.265], [0.758, 6.367, 2.869], [3.525, 0.783, 5.312], [6.075, 6.783, 4.517], [3.914, 6.106, 2.237], [9.571, 9.067, 0.52], [9.174, 2.695, 6.517], [6.717, 8.029, 1.48], [2.042, 2.24, 7.695], [4.138, 8.279, 6.533], [0.409, 4.693, 7.884], [4.196, 9.443, 3.137]], "Zn": [[9.303, 6.083, 5.666], [9.726, 4.724, 0.665], [7.213, 4.841, 7.204], [7.608, 4.241, 3.756]]}}, "run_times": ["melt and quench on the learned potential PET-MAD-S 1.6 (with VASP's single points, to correct its pressure), 6 runs (97 to 101 atoms): 7,579 to 8,057 s each on 4 vCPUs (AMD EPYC).", "r²SCAN+rVV10 relaxation in VASP, 6 runs (97 to 101 atoms): 497 to 3,652 s each on 16 vCPUs (AMD EPYC, Intel Xeon).", "r²SCAN response to a field in VASP, 4 runs (97 to 101 atoms): 1,186 to 1,899 s each on 16 vCPUs (AMD EPYC, Intel Xeon).", "r²SCAN+rVV10 force constants in VASP, 4 runs (97 to 101 atoms): 1,272 to 3,764 s each on 16 vCPUs (AMD EPYC).", "r²SCAN+rVV10 elastic constants in VASP, 6 runs (97 to 101 atoms): 2,210 to 6,955 s each on 16 vCPUs (AMD EPYC).", "HSE06 levels in VASP, 4 runs (97 to 101 atoms): 186 to 1,175 s each on 16 vCPUs (AMD EPYC, Intel Xeon).", "r²SCAN optical spectrum in VASP, 4 runs (97 to 101 atoms): 517 to 1,228 s each on 16 vCPUs (AMD EPYC, Intel Xeon)."]}